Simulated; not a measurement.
{"formula": "Sr4AgSn", "space_group": "C2/c", "property": "Bader charges", "method": {"name": "r²SCAN, with Bader's analysis of the density", "program": "our DFT code", "known_error": "In our tests on over 100 crystals, our DFT code's and VASP's mean charges of an element differed by 0.01 e in the median, and by about 0.3 e at most, in perchlorates, where our DFT code's match a calculation with all the electrons."}, "notes": ["Sites are numbered by element in the order of the structure's list, and are given only where an element's atoms differ by 0.05 e or more.", "A Bader charge is not an oxidation state: in a salt it's usually smaller, and in an alloy it also counts how the atoms share the space.", "Our own script averages the atoms' charges, and gives any maximum of the density on a bond between two like atoms of a non-metal or metalloid to those atoms.", "The values leave out spin–orbit coupling."], "caution": "Some of these results are doubtful; see the notes after them.", "values": {"mean_charges_e": null}, "structure": {"cell": {"a": 10.458, "b": 15.226, "c": 7.521, "beta": 125.7}, "sites": [["Sr", "8f", 0.127, 0.1853, 0.1003], ["Sr", "8f", 0.2005, 0.4456, 0.2678], ["Ag", "4e", 0, 0.0017, 0.25], ["Sn", "4e", 0, 0.6335, 0.25]], "relaxed_in": "r²SCAN", "starting_structure": "a calculated one from the Alexandria database"}, "ground_state": {"method": "r²SCAN", "program": "our DFT code", "energy_above_hull_meV_per_atom": 85, "magnetic_order": "none"}, "notes_on_the_results": {"notes": ["A run for this analysis departs from the ground state's: a moment differs by 0.15 μB. So one of the two isn't converged, or they are in different states. For that reason its figures, which follow, don't count as the crystal's values.", "Bader charges, in e, as each element's mean: Sr +1.15, Ag −1.99 and Sn −2.61.", "Where an element's atoms differ, their charges by site are: Sr1 +1.18 and Sr2 +1.11.", "The atoms' regions have mean volumes, in Å³, of: Sr 29.3, Ag 56.0 and Sn 70.1.", "The remaining notes are on the crystal's structure and ground state.", "No moments are counted, by the atomic spheres and the net moment, but the run that gives the ground state's energy is spin-polarised, which the real crystal may not be. Its spin density's absolute value adds up to 0.17 μB per atom. Other results here may be for a state without spin."]}, "run_times": {"this_property": ["Our DFT code, r²SCAN single point with Bader charges, 2 runs (12 atoms, 192 k-points, spin-polarised): 3.6 to 7.6 min each on 16 vCPUs (Intel Xeon)."]}}